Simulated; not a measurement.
{"formula": "Rb2Hg2Bi", "space_group": "Immm", "property": "optical response and colour of a metal", "method": {"name": "r²SCAN+rVV10", "program": "dft", "known_error": "In our tests on 21 metals, its reflectance near 633 nm missed the measured one by 4 percentage points in the median, but by 19 to 28 in copper, TiN and AuAl₂, and in an earlier test by 38 in VN."}, "notes": ["The spectrum is that of independent particles, without local fields or spin–orbit coupling. The free electrons' damping isn't calculated, but taken as 0.1 eV. The transitions between bands are smeared by 0.1 eV, and their lifetimes, which would smooth peaks and dips, are left out.", "A reflectance is a flat surface's at normal incidence, and the colour is that of its mirror reflection in daylight. They and ε are means over polarisations. The film is free-standing and has that mean ε, and the sunlight is AM1.5G. The sphere is far smaller than the wavelength, and a value for a range is a mean over photon energy. The dip is the lowest clear local minimum from 390 to 750 nm, and its place is only rough.", "The lowest plasmon is taken as the first energy at which ε₁ rises through zero with an ε₂ under 2, or under 5 if that zero is sharp. The strongest peak of energy loss can lie far higher."], "values": {"unscreened_plasma_energy_of_free_electrons_eV": 3.75, "least_unscreened_plasma_energy_over_polarisations_eV": 0.42, "polarisation_of_plasmon_and_onset": "along b", "lowest_plasmon_eV": 7.1, "interband_onset_eV": null, "reflectance_percent": {"450 nm": 40, "550 nm": 51, "633 nm": 46, "650 nm": 44}, "permittivity_at_633_nm": {"ε1": 10, "ε2": 19}, "dip_in_reflectance": {"wavelength_nm": 450, "reflectance_percent": 40}, "interband_ε2": {"0.5 eV": 1.3, "0.75 eV": 2.2, "1 eV": 3.6, "1.25 eV": 4.6, "1.5 eV": 5.1, "2 eV": 20, "3 eV": 8.4, "5 eV": 2.6}, "colour_CIELAB": {"L*": 75, "a*": -3, "b*": 8, "C*": 9}, "sunlight_absorbed_by_an_opaque_piece_percent": 56, "daylight_through_a_10_nm_film_percent": 28, "width_of_hyperbolic_range_eV": 1.82, "absorption_of_a_small_sphere_in_water_um2_per_um3": {"400 to 700 nm": 17, "700 to 1350 nm": 7.9}, "mean_interband_ε2_from_800_to_2500_nm": 3.4}, "structure": {"cell": {"a": 5.185, "b": 6.821, "c": 10.257}, "sites": [["Rb", "4i", 0, 0, 0.3003], ["Hg", "4g", 0, 0.271, 0], ["Bi", "2b", 0, 0.5, 0.5]], "relaxed_in": "r²SCAN+rVV10", "starting_structure": "a guess, made by putting other elements into another crystal's structure, and relaxing or resizing it with learned potentials"}, "ground_state": {"method": "r²SCAN+rVV10", "program": "dft", "energy_above_hull_meV_per_atom": 3, "magnetic_order": "none"}, "notes_on_the_results": {"notes": ["The free electrons' plasma energy is 3.75 eV (4.4 along a, 4.7 along b and 0.4 along c). The plasmon is given for light polarised along b, where the crystal conducts best. That polarisation's ε₁ first rises through zero at 1.38 eV, but with an ε₂ of 4.9 that is too damped to count as a plasmon. With such a loss a zero counts only if its width is under a fifth of its energy, and this one's width is 0.48 eV. The lowest zero that is sharp, or has little loss, is the plasmon at 7.10 eV. By axis, the lowest plasmons are: 5.87 eV (a zero at 1.02 eV is too damped) along a, 7.10 eV (a zero at 1.38 eV is too damped) along b and 7.78 eV (a zero at 0.10 eV is too damped) along c.", "Up to 8 eV, the mean ε₂ of the transitions between bands has local peaks of 21 at 2.1 eV and 4.3 at 6.2 eV. For light polarised along b, the ε₂ of the transitions between bands is already over 1 at 0.3 eV, the lowest energy that is looked at, so no onset is given. A clear window, in which it stays under 1 just above the plasmon, is looked for only where the plasmon lies under 5 eV.", "At 633 nm, by axis, ε is 13 + 31i along a, 7.4 + 11i along b and 9.3 + 15i along c. Depending on the polarisation, it reflects 56% along a, 37% along b and 44% along c, a contrast of 19 points.", "Between 0.5 and 5 eV, a small sphere of it in water absorbs with its most prominent peak at 4.59 eV, where its cross-section for each volume is 117 μm² per μm³ and ε is −2.6 + 1.7i for the polarisation that absorbs most. The sphere's plasmon needs ε₁ near −3.5 and a small ε₂.", "From 3.29 eV to 5.11 eV the crystal is hyperbolic: ε₁ is negative for one polarisation and positive for another, and in both larger in size than ε₂. The loss matters least at 3.48 eV, where ε is −6.4 + 3.3i along a, −3.1 + 7.2i along b and 3.6 + 1.8i along c. Its lower end is set by the positive ε₁, and just beyond it ε is 2.5 + 2.5i along c. Its upper end is set by the negative ε₁, and just beyond it ε is −1.1 + 1.1i along a. The next widest such range is from 0.30 to 1.15 eV.", "The remaining notes are on the crystal's structure and ground state.", "Spin–orbit coupling takes the ground state's density of states at the Fermi level from 0.30 to 0.40 per eV per atom."]}, "run_times": {"this_property": ["r²SCAN+rVV10 single point with independent-particle optics (5 atoms, 400 k-points, 200-point k-mesh for the optics, 86 bands, k·p interpolation between the k-points): 82 s on 4 vCPUs (Intel Xeon)."]}}